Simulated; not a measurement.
{"formula": "LaHPo", "space_group": "P-6m2", "property": "point defect", "of": {"defect": "H vacancy"}, "method": {"name": "r²SCAN supercell at one k-point, searched from several starting structures in PBEsol, corrected for its size, and set against HSE06's band edges", "program": "VASP 6.6.1, with our DFT code for the band edges and the permittivity, and pydefect 0.10.1 for the correction", "known_error": "Seven anion vacancies' levels were 0.6 eV from measured ones on average; formation energies were 0.5 eV off for Schottky and Frenkel pairs, nearly all in halides, and a like calculation of neutral oxygen vacancies was 0.8 eV off."}, "notes": ["Charges from +1 to −1 were calculated, in a supercell of 48 atoms whose images lie 11.4 Å apart. There, at one mean-value k-point, away from Γ, VASP relaxed five defect structures with PBEsol, and then, with r²SCAN, the best at each charge that the defect held. A relaxation stops, often at its first step in the second functional, once it is predicted to gain under 4 meV more in the first or 8 meV in the second, and that gain is counted. One that runs out of steps may have up to 50 meV left. The size correction (after Kumagai and Oba) uses a static permittivity of 14.4 to 16.9 by axis.", "The remaining notes are on the crystal's structure and ground state.", "Nearly all the compounds of Po from which the hull is built are copies of like elements' compounds, so a missing competing phase is likelier than usual.", "Without spin–orbit coupling, the gap in r²SCAN of a compound of Pb, Bi or Po can be far wider than the real one, as it is in PbTe and Bi₂Te₃.", "With spin–orbit coupling a gap in r²SCAN is usually too narrow, so it needn't be nearer the real one than the gap without."], "caution": "Some of these results are doubtful; see the notes after them.", "values": {"host_band_gap_eV": 2.23, "stable_charges": [1, 0], "transition_levels": [{"charges": "+1/0", "above_valence_band_eV": 1.61, "below_conduction_band_eV": 0.62}], "formation_energy_with_fermi_level_at_valence_band_top_eV": {"+1": -1.59, "0": 0.02, "-1": 2.5}, "formation_energy_with_fermi_level_in_mid_gap_eV": -0.48, "growth_for_these_energies": {"favours_the_defect": "most", "chemical_potentials_from_elements_at_0_K_eV": {"H": -0.91}, "in_equilibrium_with": ["solid LaPo (structure by analogy)"]}, "opposite_growth": {"chemical_potentials_from_elements_at_0_K_eV": {"H": -0.71}, "in_equilibrium_with": ["H₂ gas at 1000 K and 1 bar"], "adds_to_formation_energy_eV": 0.2}, "unpaired_electrons": {"+1": 0, "0": 1}, "capture_of_a_carrier": {"charge_before": 0, "captures": "hole", "zero_phonon_line_eV": 1.61, "relaxation_energy_eV": 0.15, "mean_phonon_energy_meV": 28, "huang_rhys_factor": 5.5, "classical_barrier_to_nonradiative_capture_eV": 3.44, "emission_peak_if_radiative_eV": 1.46, "emission_width_at_300_K_eV": 0.22}}, "structure": {"cell": {"a": 4.294, "c": 4.568}, "sites": [["La", "1a", 0, 0, 0], ["H", "1c", "1/3", "2/3", 0], ["Po", "1f", "2/3", "1/3", 0.5]], "relaxed_in": "r²SCAN", "starting_structure": "a guess, made by putting other elements into another crystal's structure, with its cell estimated from like compounds, by learned potentials and a fit to DFT's volumes"}, "ground_state": {"method": "r²SCAN", "program": "our DFT code", "energy_above_hull_meV_per_atom": 0, "magnetic_order": "none"}, "notes_on_the_results": {"notes": ["Aligned by the mean electrostatic potential, HSE06's valence-band top lies 0.19 eV below r²SCAN's, and its conduction-band bottom 0.09 eV above r²SCAN's, whose gap is 1.95 eV with the supercell's settings. These values leave out spin–orbit coupling, which narrows the ground state's gap by 0.59 eV. Unless it is said below, a deep level stays put while those edges move, so its depth changes by that edge's shift.", "No negative state was found to be stable in the gap (though the crossing (0/−1) lies only 0.24 eV inside the conduction band).", "At a charge of +1, its 3 nearest La (at first 2.48 Å away) move about 0.2 Å outwards. At a charge of 0, with one unpaired electron and 71% of the atoms' spin on three La, its 3 nearest La (at first 2.48 Å away) move about 0.1 Å outwards.", "At a charge of 0 the defect can capture a hole from the valence-band top, which frees 1.61 eV. The atoms then move, by 2.1 amu^½ Å in mass-weighted distance, and give 0.15 eV to phonons, so the emission peaks at 1.46 eV. Of that relaxation, 0.07 eV is the correction for the cell's size, mostly for the ions' polarisation beyond it. The motion and its forces are only those within the cell. By the forces that set off that motion, the phonons' mean energy is 28 meV, and so the Huang–Rhys factor is 5.5. That makes the band 0.16 eV wide at half its height in the cold, and 0.22 eV at 300 K. The two states' parabolas cross 3.4 eV up, which is the classical barrier to capture without light. Any error in HSE06's gap passes into these energies. Stiff modes rule the phonons' mean energy, so the Huang–Rhys factor is a lower bound. In our tests in GaN, this method's emission peaks were 0.15 to 0.9 eV too low.", "Much of the conduction-band bottom lies on La, whose 4f levels r²SCAN misplaces, so the defect's levels are less sure than usual.", "H₂ is taken as no richer than at 1000 K and 1 bar, and all else is at 0 K. With the Fermi level less than 1.59 eV above the valence-band top its energy is below zero, so it would form until it had pushed the Fermi level back.", "At a charge of −1, where it isn't stable, the last carriers may be the band's own, which only so small a cell holds near the defect."]}, "run_times": {"this_property": ["Our DFT code, r²SCAN single point (3 atoms, 135 k-points): 2 s on 4 vCPUs (Intel Xeon).", "Our DFT code, HSE06 single point with band energies (3 atoms, 135 k-points, bands at 4 k-points): 14 s on 16 vCPUs (AMD EPYC).", "Our DFT code, r²SCAN single point with band energies (3 atoms, 7×7×7 k-mesh, bands at 4 k-points): 3 s on 4 vCPUs (AMD EPYC).", "Our DFT code, r²SCAN DFPT Γ-point phonons, permittivity and Born charges with their ground state (3 atoms, 294 k-points, 384-point k-mesh for the field's response in a reduced basis, 1,440-point k-mesh for the sum of the electric susceptibility): 73 s on 4 vCPUs (AMD EPYC).", "pydefect, finite-size charge corrections, 7 runs: 2 to 3 s each on 4 vCPUs (AMD EPYC), summing to 15 s.", "Its runs, timed or not, include those on the perfect crystal, and any on an element, but not those behind its hull of competing phases."]}}